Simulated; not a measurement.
{"formula": "TiBO3", "space_group": "C2/c", "property": "phonon spectrum", "method": {"name": "harmonic phonons by finite displacements in r²SCAN+U", "program": "The DFT code for the forces and phonopy 4.13 for the interpolation, with our own scripts for the force constants and sums", "known_error": "In our tests of r²SCAN on magnetic insulators, mostly with a U, the highest optical frequency at Γ, without any longitudinal shift, was typically 1% from the measured one and at worst 35% (17 crystals), and the entropy, which lacks the spins' part, up to 22% too low (4)."}, "notes": ["The force constants are from frozen waves at 14 distinct wavevectors, on a superlattice that is at least 14 Å across.", "The LO–TO splitting is from Born charges and ε∞ found by perturbation theory with PBEsol+U, on the crystal as relaxed in PBEsol+U, with a U of 4 eV on Ti, so the longitudinal modes and the highest frequency are less sure than the rest.", "The optical frequencies at Γ are without the shift of the longitudinal modes.", "The sums over the modes are given whether or not the crystal survives to each temperature, and leave out anharmonicity, thermal expansion and the spins' part.", "An instability between the calculated wavevectors could be missed, as could a weak one to a uniform strain.", "The Debye temperature is that of a Debye spectrum with the same mean frequency, and can lie far from the usual one, which rests on the sound waves.", "The dispersion's lines are in the reciprocal axes of the conventional cell, and run from Γ up to the wave that doubles the primitive cell. A point with * is interpolated, which is least sure for the lowest branches, and can make a real mode imaginary. At ζ = 0 the longitudinal modes have their shift for that direction.", "Wavevectors q are in the reciprocal axes of the conventional cell.", "The remaining notes are on the crystal's structure and ground state.", "r²SCAN+U can choose the wrong magnetic order, or give one to a crystal that really has none.", "A U can give moments to a compound with one d electron that really has none, as it does the metal SrVO₃, and VO₂, whose ions really pair.", "With a U, an order of the d orbitals can distort a crystal far more than it really does."], "caution": "Some of these results are doubtful; see the notes after them.", "values": {"has_imaginary_modes": false, "highest_frequency_cm-1": 1380, "optical_frequencies_at_gamma_cm-1": [213, 225, 249, 251, 277, 294, 297, 334, 344, 373, 376, 395, 396, 413, 493, 572, 643, 645, 647, 705, 745, 932, 937, 1205, 1205, 1222, 1225], "highest_longitudinal_frequency_at_gamma_cm-1": 1380, "frequencies_at_zone_boundary_cm-1": {"q = (0, 0, 1/2)": [130, 130, 156, 156, 239, 239, 276, 276, 286, 286, 344, 344, 347, 347, 406, 406, 493, 493, 608, 608, 646, 646, 780, 780, 935, 935, 1210, 1210, 1220, 1220], "q = (1, 0, 0)": [151, 170, 199, 201, 222, 239, 244, 267, 289, 307, 343, 358, 362, 397, 410, 410, 413, 434, 599, 631, 654, 668, 716, 732, 935, 943, 1202, 1232, 1263, 1287], "q = (1/2, 1/2, 1/2)": [156, 170, 183, 202, 212, 226, 268, 272, 277, 308, 320, 343, 381, 396, 408, 414, 421, 422, 608, 613, 659, 670, 718, 726, 935, 941, 1215, 1240, 1262, 1331], "q = (1/2, 1/2, 0)": [168, 185, 193, 208, 252, 253, 268, 271, 296, 300, 307, 324, 347, 359, 400, 406, 419, 434, 609, 615, 667, 675, 716, 723, 936, 938, 1222, 1231, 1305, 1315], "q = (1, 0, 1/2)": [171, 171, 187, 187, 257, 257, 274, 274, 293, 293, 308, 308, 359, 359, 397, 397, 442, 442, 614, 614, 666, 666, 720, 720, 937, 937, 1213, 1213, 1294, 1294]}, "dispersion_cm-1": {"(ζ, 0, 0)": {"ζ = 0": [0, 0, 0, 221, 225, 249, 251, 285, 294, 303, 334, 344, 373, 392, 395, 396, 493, 512, 572, 643, 645, 657, 722, 745, 932, 937, 1205, 1222, 1225, 1331], "ζ = 1/2": [108, 110, 191, 208, 218, 242, 264, 280, 284, 309, 310, 338, 363, 372, 395, 411, 466, 490, 605, 630, 650, 656, 720, 741, 936, 938, 1212, 1225, 1228, 1319], "ζ = 1": [151, 170, 199, 201, 222, 239, 244, 267, 289, 307, 343, 358, 362, 397, 410, 410, 413, 434, 599, 631, 654, 668, 716, 732, 935, 943, 1202, 1232, 1263, 1287]}, "(0, ζ, 0)": {"ζ = 0": [0, 0, 0, 213, 235, 249, 251, 277, 296, 297, 334, 344, 376, 379, 395, 413, 493, 513, 572, 645, 647, 662, 705, 745, 932, 937, 1205, 1205, 1222, 1380], "ζ = 1/2": [135, 142, 185, 216, 236, 244, 256, 263, 290, 324, 326, 333, 335, 392, 400, 400, 421, 437, 616, 634, 646, 670, 713, 725, 936, 939, 1216, 1249, 1261, 1338], "ζ = 1": [151, 170, 199, 201, 222, 239, 244, 267, 289, 307, 343, 358, 362, 397, 410, 410, 413, 434, 599, 631, 654, 668, 716, 732, 935, 943, 1202, 1232, 1263, 1287]}, "(0, 0, ζ)": {"ζ = 0": [0, 0, 0, 214, 225, 249, 251, 294, 294, 320, 334, 344, 373, 383, 395, 396, 493, 497, 572, 643, 645, 647, 745, 803, 932, 937, 1205, 1205, 1222, 1225], "ζ = 1/4*": [62, 77, 129, 198, 200, 248, 262, 300, 300, 315, 326, 329, 364, 376, 399, 400, 493, 495, 583, 633, 644, 649, 755, 798, 932, 936, 1202, 1214, 1217, 1227], "ζ = 1/2": [130, 130, 156, 156, 239, 239, 276, 276, 286, 286, 344, 344, 347, 347, 406, 406, 493, 493, 608, 608, 646, 646, 780, 780, 935, 935, 1210, 1210, 1220, 1220]}}, "density_of_states": {"bin_width_cm-1": 100, "percent_of_modes": [1, 10, 19, 20, 10, 1, 13, 7, 0, 7, 0, 0, 11, 2]}, "mean_frequency_cm-1": 542, "mean_frequency_by_element_cm-1": {"Ti": 283, "B": 888, "O": 513}, "debye_temperature_of_the_mean_frequency_K": 1040, "widest_gap_cm-1": 254, "branch_groups": [{"branches": 18, "range_cm-1": [0, 513], "kinetic_energy_percent": {"O": 60, "Ti": 33}}, {"branches": 4, "range_cm-1": [572, 675], "kinetic_energy_percent": {"O": 90}}, {"branches": 2, "range_cm-1": [705, 803], "kinetic_energy_percent": {"B": 66, "O": 33}}, {"branches": 2, "range_cm-1": [932, 943], "kinetic_energy_percent": {"O": 99}}, {"branches": 4, "range_cm-1": [1197, 1380], "kinetic_energy_percent": {"B": 74, "O": 25}}], "zero_point_energy_meV_per_atom": 100.8, "vibrational_free_energy_meV_per_atom": {"50 K": 101, "100 K": 100, "200 K": 95, "298 K": 85, "600 K": 24, "1000 K": -108}, "vibrational_entropy_J_per_K_mol_atoms": {"50 K": 0.3, "100 K": 2.0, "200 K": 7.4, "298 K": 12.8, "600 K": 25.7, "1000 K": 37.1}, "isochoric_heat_capacity_J_per_K_mol_atoms": {"50 K": 0.9, "100 K": 4.6, "200 K": 11.4, "298 K": 15.4, "600 K": 21.1, "1000 K": 23.3}, "isochoric_specific_heat_at_298_K_J_per_g_K": 0.723, "mean_on_site_force_constant_N_per_m": {"Ti": 270, "B": 601, "O": 328}, "rms_displacement_along_one_axis_at_298_K_Å": {"Ti": 0.061, "B": 0.067, "O": 0.074}, "rms_displacement_along_one_axis_at_0_K_Å": {"Ti": 0.039, "B": 0.051, "O": 0.053}, "rms_displacement_by_axis_at_298_K_Å": {"Ti": {"a": 0.061, "b": 0.061, "c": 0.061}, "B": {"a": 0.065, "b": 0.063, "c": 0.071}, "O": {"a": 0.07, "b": 0.068, "c": 0.079}}}, "structure": {"cell": {"a": 8.184, "b": 4.633, "c": 5.675, "beta": 118.16}, "sites": [["Ti", "4c", 0.25, 0.25, 0], ["B", "4e", 0, 0.2503, 0.25], ["O", "4e", 0, 0.5467, 0.25], ["O", "8f", 0.1458, 0.0997, 0.2514]], "relaxed_in": "r²SCAN+U (U = 1.4 eV on Ti)", "starting_structure": "a measured one from the Crystallography Open Database"}, "ground_state": {"method": "r²SCAN+U", "program": "dft", "energy_above_hull_meV_per_atom": 0, "magnetic_order": "ferromagnetic", "kind_of_order_is_decided_in_this_method": false}, "notes_on_the_results": {"notes": ["The zone's boundary is listed only where a wave doubles the cell. The softest mode there has 50% of its kinetic energy on O, 39% on Ti and 11% on B.", "The forces are those of its calculated ferromagnetic order at 0 K.", "Its d or f orbitals are ordered, and how its modes split depends on which of their states the search found.", "The remaining notes are on the crystal's structure and ground state.", "The crystal's relaxation began in space group R-3c with 10 atoms in the primitive cell, and didn't keep that symmetry.", "The magnetic order is undecided, since the lowest states are too close to rank with confidence.", "The gap depends on the order: in r²SCAN+U and on the same k-points, another state, with opposed spins and no net moment, has a gap that is 0.28 eV wider."]}, "run_times": {"this_property": ["r²SCAN+U single point (10 atoms, 256 k-points, spin-polarised): 22 s on 4 vCPUs (AMD EPYC).", "r²SCAN+U single point, 172 runs (spin-polarised): from 12 s (10 atoms, 256 k-points) to 2.6 min (40 atoms, 64 k-points) on 16 vCPUs (AMD EPYC), summing to 3.3 h.", "PBEsol+U single point, 4 runs (10 atoms, spin-polarised): from 5 s (60 k-points, light settings) to 9 s (100 k-points) on 4 vCPUs (Intel Xeon), summing to 26 s.", "PBEsol+U search for the lowest filling of the orbitals, 2 runs (10 atoms, 30 k-points, spin-polarised, light settings): 4 to 38 s each on 4 vCPUs (Intel Xeon 6975P-C).", "PBEsol+U relaxation, 2 runs (10 atoms, spin-polarised): 14 s (100 k-points, 8 steps) and 18 s (400 k-points, 2 steps) on 4 vCPUs (AMD EPYC 9R45).", "PBEsol+U single point with band energies, 3 runs (10 atoms, 400 k-points, spin-polarised): from 15 s (bands at 195 k-points) to 26 s (bands at 15 k-points) on 4 vCPUs (Intel Xeon), summing to 61 s.", "PBEsol+U DFPT permittivity and Born charges with their ground state (10 atoms, 144 k-points, further k-points of its own for the field's response, spin-polarised): 2.8 min on 4 vCPUs (Intel Xeon Platinum 8259CL).", "phonopy, phonon spectrum and thermal properties from given force constants (10 atoms): 6 s on 4 vCPUs (Intel Xeon).", "phonopy, phonon density of states from given force constants (10 atoms): 4 s on 4 vCPUs (Intel Xeon).", "phonopy, phonon dispersion from given force constants (10 atoms): 2 s on 4 vCPUs (Intel Xeon).", "Together these used 54 vCPU-hours."]}}